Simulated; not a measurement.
{"formula": "SrCu4F12", "space_group": "Im-3", "property": "magnetic ordering temperature, exchange couplings and magnons", "method": {"name": "r²SCAN linear response, with a classical Monte Carlo", "program": "The DFT code and UppASD 6.0.2", "known_error": "Our tests had too few crystals with such spins to give its error, but a weak ferromagnet's temperature can be over ten times too high."}, "notes": ["These values belong to the calculated collinear order, which may well not be the real one, and another order would have others.", "The spins are turned slightly, with all the electrons free to relax, and the energy is mapped on E = −Σ J e·e over pairs of unit vectors, so a positive J favours parallel spins.", "The response is on a k-mesh of 500 points, with 182 empty bands and a smearing of 0.1 eV.", "The Curie–Weiss temperature is much rougher than an ordering temperature, and can have the wrong sign where couplings compete.", "The remaining notes are on the crystal's structure and ground state.", "Without a U, r²SCAN can turn an insulating oxide or halide with moments into a metal.", "r²SCAN can give a metal moments that are too large, or that the real one lacks, and can choose the wrong order."], "caution": "Some of these results are doubtful; see the notes after them.", "structure": {"cell": {"a": 7.642}, "sites": [["Sr", "2a", 0, 0, 0], ["Cu", "8c", 0.25, 0.25, 0.25], ["F", "24g", 0, 0.215, 0.2648]], "relaxed_in": "r²SCAN", "starting_structure": "a calculated one from the Open Quantum Materials Database"}, "values": {"neel_temperature_K": null}, "ground_state": {"method": "r²SCAN", "program": "dft", "energy_above_hull_meV_per_atom": 0, "magnetic_order": "antiferromagnetic"}, "notes_on_the_results": {"notes": ["This response gave KCuF₃ over four times its measured temperature, so for a fluoride with spins on Cu none of the figures below is given as a value.", "An oxide or a halide without a gap is often a false metal, whose couplings can be far from the real crystal's.", "In this calculation it is a metal. Its spins are Cu 1.26 μB, with what they induce around them.", "The chief couplings in meV, each with the first atom's number of such neighbours and how their spins lie: Cu–Cu +19.8 (2 at 3.82 Å, parallel), −19.7 (4 at 3.82 Å, opposed), −2.8 to +1.1 (12 at 5.40 Å, 67% opposed), +1.1 (4 at 7.64 Å, parallel), −0.1 (2 at 7.64 Å, parallel), +0.38 (16 at 8.54 Å, half opposed), −0.14 (8 at 8.54 Å, opposed).", "All of one atom's couplings add up to: Cu +146 meV. In such a sum each counts as positive where it favours this order. The model fades them out between 7 and 14 Å, and each sum is of the faded ones, though the chief couplings are given whole. Pairs that the crystal's symmetry relates have different couplings in this order, which no Heisenberg model on a rigid lattice would give. One cause may be that the order strains the cell, so that the pairs' lengths differ from those listed by up to 0.20 Å. The couplings are therefore averaged for all but the magnons, and then add up to: Cu +20.5 meV. In the model, parallel spins lie 34 meV per spin above this order, with the structure held.", "Cooled in UppASD, the model ends in another collinear order, 2.2 meV per spin below this order. That gain is 17.6% of the cooled state's energy. In that state the Cu–Cu pairs at 3.82 Å that are parallel in this order have a mean cosine of −1.00, and the Cu–Cu pairs at 5.40 Å that are opposed in this order have a mean cosine of +1.00.", "In a classical Monte Carlo (UppASD) the cooled state orders at 49 K, against 96 K in mean field. That state isn't the collinear order that was calculated. Couplings from small turns may not hold so far from the calculated order, so they suggest only that turning some spins would lower it. The Curie–Weiss temperature is −180 K.", "The remaining notes are on the crystal's structure and ground state.", "In its magnetic order, a distortion strains the crystal by up to 2.5% and shifts atoms by up to 0.04 Å, which is averaged out in the structure that is given."]}, "run_times": {"this_property": ["r²SCAN single point (17 atoms, 4×4×4 k-mesh, spin-polarised, light settings): 22 s on 4 vCPUs (AMD EPYC).", "r²SCAN single point with exchange couplings (17 atoms, 500 k-points, spin-polarised): 78 min on 32 vCPUs (AMD EPYC).", "UppASD, classical Heisenberg Monte Carlo temperature scan with the model's ground state and spin waves (4 spins and 404 couplings per cell, supercells of some thousands of spins): 35 s on 16 vCPUs (AMD EPYC).", "Together these used 42 vCPU-hours."]}}